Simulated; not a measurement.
{"material": "amorphous SiO₂/largely crystalline HfO₂ with an oxide layer of 75% Pm and 25% Ce", "family": "dipole layers between amorphous silica and largely crystalline hafnia", "design": {"dopant": "Ce", "codopant": "Pm", "share": 75}, "added_cations_1e14_per_cm2": {"Ce": 1.81, "Pm": 5.44}, "method": "Learned potentials made this structure. NEP89 quenched the two films, and PET-MAD relaxed them, and then, with every mass set to 25 u, melted the middle of the stack at 5000 K, held it at 3200 K for 4.5 ps, cooled it to 1400 K in 9 ps and then to 100 K, and relaxed it. r²SCAN in our DFT code at 500 eV (PAW, Γ point, dipole correction) then relaxed it for up to 12 steps, towards 0.12 eV/Å. Atoms tagged 0 stayed where the potentials put them, and those tagged 2 moved as one body. The undoped stacks' and crystalline oxides' values were calculated beforehand in our DFT code, with the same PAW files. A threshold shift is the vacuum step of a blank, which is the same stack with a layer of HfO₂, less this stack's. The learned potential is poor for open 4f shells, so it melted La in place of Pm, and only the DFT relaxation tells the two apart. There Pm is trivalent, with its 4f electrons held in the core, so their levels are left out of the gap.", "check_against_measurements": "This method missed its check: for six elements, differences between mean shifts were 0.32 V off, where 0.25 was allowed and predicting no change gives 0.44. That supports a large change's direction, and not its size. The other quantities are unchecked. No measured shift was compared for Ce. No measured shift was compared for Pm.", "limits": "There is no silicon channel, gate metal or fixed charge, and the layer was put at the interface by hand. The potentials have no explicit long-range electrostatics. PET-MAD's energies favour large dipoles more than r²SCAN's do, so it probably exaggerates differences between layers. The slab's free faces can set its gap. The melt's height is fixed by an assumed volume for each oxide, which the added thickness mostly repeats.", "note": "This is one small glass. Its step scatters from glass to glass by 0.6 to 1.2 V, depending on the layer, so only the mean of many is a prediction. A state's shares are as our DFT code divides it among the atoms, and another division would give other shares.", "caution": "Some of these results are doubtful; see the notes after them.", "zero_of_the_shifts": "The blank only adds HfO₂ to HfO₂, which should shift nothing, yet its vacuum step lies 0.26 ± 0.05 V from that of the stack with no layer, for an unknown cause. So the zero of these shifts is unsure by about that much, and those from the blank were mostly more negative than the measured ones.", "threshold_shift_of_all_cells_V": {"mean": -0.546, "standard_error": 0.064, "cells": 127, "mean_from_the_stack_with_no_layer": -0.279}, "r2SCAN": {"vacuum_step_hafnia_less_silica_eV": -0.257, "slab_gap_eV": 1.304, "highest_filled_state_shares": {"O": 0.95, "Si": 0.0, "Hf": 0.04, "Pm": 0.0, "Ce": 0.0}, "lowest_empty_state_shares": {"O": 0.04, "Si": 0.0, "Hf": 0.0, "Pm": 0.0, "Ce": 0.95}, "threshold_shift_V": -1.534, "largest_force_left_eV_per_angstrom": 1.55, "dopants": {"Ce": {"effective_coordination_number": 6.6, "oxygen_bond_angstrom": 2.329, "share_of_its_oxygens_on_Si": 0.73, "share_of_its_oxygens_on_Hf": 0.27}, "Pm": {"effective_coordination_number": 5.56, "oxygen_bond_angstrom": 2.357, "share_of_its_oxygens_on_Si": 0.58, "share_of_its_oxygens_on_Hf": 0.45}}, "Si_O_Si_bridges": 38, "oxygens_on_one_Si": 19, "O_O_bonds": 0}, "structure_from_the_learned_potentials": {"cell_angstrom": [10.5, 10.5, 29.0], "elements": "O O Si O Si O Si O O O O Si O Si O O Si O O O O O O Si O O O O Si O O O Si Si Si O O Si O O Si O Si O O Si Si O O Si O Si Si O Si Si O O O O O O O O O O O Si O O Si Si Hf O O Hf O Hf Hf O O O O O O Hf O Hf O O O O O Hf Hf O Hf Hf O O Hf Hf O O Hf Hf Hf O O Hf O Hf O O O O O O Hf Hf O O O Hf O Hf O O O O O O O O O O O O Hf O O O Hf Hf O Pm Ce O Pm O O O O Pm Pm Ce O Pm O O O O O O Pm", "tags": "111000110001001010101111110011110111101001001100010100001011100110110101222222112212222211212222122111211211212111222212121211211121111121121121111111111111111111111", "positions_angstrom": [[7.009, 3.065, 10.386], [3.586, 5.892, 9.646], [10.128, 4.982, 11.988], [10.055, 2.446, 8.84], [4.059, 4.326, 5.89], [10.076, 6.903, 7.682], [2.737, 6.823, 10.658], [8.123, 0.465, 16.075], [9.13, 8.247, 5.803], [6.52, 6.773, 7.645], [8.006, 0.011, 5.735], [5.14, 8.277, 11.38], [5.602, 4.932, 5.824], [1.937, 6.441, 5.582], [1.511, 7.496, 9.627], [5.473, 0.71, 6.473], [6.481, 6.313, 12.883], [7.048, 4.171, 7.877], [7.431, 6.475, 11.561], [9.766, 10.467, 7.588], [9.279, 0.334, 10.061], [5.646, 8.078, 9.829], [3.807, 0.497, 10.156], [3.341, 1.766, 9.335], [3.949, 3.243, 9.545], [10.018, 6.466, 11.272], [3.003, 5.303, 5.044], [2.064, 6.485, 7.208], [9.479, 8.175, 16.128], [6.301, 4.864, 13.515], [1.552, 4.311, 8.969], [5.081, 6.894, 12.255], [3.913, 1.186, 6.317], [8.659, 7.299, 10.952], [7.701, 4.018, 9.364], [5.916, 9.394, 12.176], [2.341, 5.979, 11.932], [9.46, 9.825, 6.098], [8.978, 4.837, 9.61], [7.665, 1.368, 7.93], [1.809, 9.397, 5.84], [8.229, 7.74, 9.44], [6.841, 5.403, 6.822], [6.835, 9.361, 7.849], [8.842, 8.75, 11.711], [0.684, 3.188, 9.742], [6.793, 7.977, 8.704], [0.389, 10.054, 5.314], [3.007, 0.001, 5.607], [4.682, 0.308, 14.977], [3.948, 2.685, 5.598], [3.165, 4.529, 8.9], [1.074, 7.456, 8.043], [0.328, 6.162, 5.277], [9.141, 1.09, 8.604], [9.542, 6.713, 6.155], [2.059, 7.453, 14.074], [3.537, 4.511, 7.371], [5.3, 9.279, 15.061], [8.458, 0.651, 12.63], [0.369, 3.737, 11.207], [3.166, 1.264, 7.762], [1.465, 8.93, 7.402], [2.792, 4.837, 14.541], [3.438, 8.281, 11.042], [2.218, 7.992, 5.078], [9.598, 8.992, 14.699], [9.364, 10.295, 11.628], [8.254, 5.712, 6.042], [1.75, 1.905, 9.874], [6.946, 0.243, 6.979], [2.027, 5.898, 13.622], [9.637, 8.809, 23.518], [2.634, 2.311, 21.95], [7.882, 4.715, 23.945], [7.886, 0.901, 22.43], [9.632, 2.314, 21.947], [4.384, 0.901, 22.433], [4.386, 5.023, 18.846], [7.879, 1.189, 20.368], [2.634, 7.559, 21.933], [0.885, 9.953, 23.95], [5.847, 9.015, 17.941], [7.888, 9.958, 23.951], [9.636, 5.032, 22.13], [6.136, 8.81, 23.522], [6.134, 10.286, 22.141], [0.887, 6.147, 22.413], [5.998, 3.835, 18.35], [0.388, 3.601, 16.024], [4.382, 9.957, 23.956], [2.53, 1.25, 18.27], [9.64, 7.56, 21.93], [2.636, 3.565, 23.531], [6.135, 3.568, 23.526], [7.883, 2.272, 23.902], [2.525, 2.56, 19.805], [9.634, 3.566, 23.529], [9.637, 10.286, 22.135], [9.426, 6.238, 18.436], [4.344, 10.464, 18.465], [7.752, 5.026, 18.533], [4.387, 2.27, 23.906], [7.894, 3.692, 20.098], [6.133, 7.835, 19.796], [0.886, 0.9, 22.429], [9.51, 2.404, 19.794], [0.954, 6.454, 20.238], [0.885, 7.511, 23.889], [9.664, 7.617, 19.842], [0.886, 4.709, 23.947], [9.534, 1.979, 16.425], [2.958, 3.804, 17.974], [4.398, 8.95, 19.996], [6.135, 5.033, 22.125], [7.888, 7.517, 23.884], [6.131, 2.312, 21.946], [2.637, 5.03, 22.133], [2.641, 7.808, 19.738], [7.886, 6.15, 22.411], [7.78, 6.425, 20.306], [4.387, 4.714, 23.947], [6.024, 6.373, 18.37], [2.635, 8.808, 23.521], [0.862, 1.101, 20.234], [7.659, 10.133, 17.868], [0.881, 2.266, 23.903], [2.943, 6.465, 18.237], [0.456, 10.248, 12.044], [8.8, 4.406, 12.661], [6.137, 7.562, 21.932], [0.774, 0.858, 16.195], [4.399, 6.437, 20.343], [10.272, 8.901, 17.352], [9.516, 0.883, 18.302], [0.775, 3.576, 19.615], [4.389, 7.516, 23.884], [6.261, 0.981, 18.397], [6.186, 2.422, 19.854], [2.635, 10.284, 22.137], [7.089, 7.303, 14.04], [4.366, 1.148, 20.184], [4.386, 6.148, 22.412], [0.945, 10.384, 18.392], [2.67, 9.234, 18.125], [7.07, 2.776, 12.805], [7.345, 9.69, 14.07], [0.468, 5.307, 13.383], [2.559, 2.595, 15.9], [10.089, 6.685, 15.882], [0.773, 8.926, 19.811], [8.472, 2.893, 14.927], [5.9, 1.067, 14.164], [1.375, 9.553, 14.439], [5.862, 7.186, 16.147], [9.016, 4.93, 15.002], [4.388, 0.833, 16.487], [0.916, 5.216, 17.875], [7.88, 8.354, 16.502], [9.056, 3.396, 17.895], [4.264, 3.66, 20.259], [8.015, 8.859, 19.474], [7.548, 5.408, 16.432], [3.212, 0.517, 14.278], [1.816, 9.961, 10.251]]}, "structure_after_r2SCAN": {"cell_angstrom": [10.5, 10.5, 29.0], "elements": "O O Si O Si O Si O O O O Si O Si O O Si O O O O O O Si O O O O Si O O O Si Si Si O O Si O O Si O Si O O Si Si O O Si O Si Si O Si Si O O O O O O O O O O O Si O O Si Si Hf O O Hf O Hf Hf O O O O O O Hf O Hf O O O O O Hf Hf O Hf Hf O O Hf Hf O O Hf Hf Hf O O Hf O Hf O O O O O O Hf Hf O O O Hf O Hf O O O O O O O O O O O O Hf O O O Hf Hf O Pm Ce O Pm O O O O Pm Pm Ce O Pm O O O O O O Pm", "tags": "111000110001001010101111110011110111101001001100010100001011100110110101222222112212222211212222122111211211212111222212121211211121111121121121111111111111111111111", "positions_angstrom": [[6.644, 2.918, 10.214], [3.371, 5.823, 9.712], [9.608, 4.791, 11.653], [10.055, 2.446, 8.84], [4.059, 4.326, 5.89], [10.076, 6.903, 7.682], [2.453, 6.792, 10.641], [6.985, 0.441, 15.733], [9.13, 8.247, 5.803], [6.52, 6.773, 7.645], [8.006, 0.011, 5.735], [4.859, 8.254, 11.117], [5.602, 4.932, 5.824], [1.937, 6.441, 5.582], [1.284, 7.453, 9.642], [5.473, 0.71, 6.473], [6.077, 6.21, 12.52], [7.048, 4.171, 7.877], [7.142, 6.448, 11.305], [9.766, 10.467, 7.588], [9.069, 0.392, 10.087], [5.513, 8.054, 9.661], [3.88, 0.543, 10.275], [3.307, 1.675, 9.348], [3.841, 3.198, 9.553], [9.696, 6.4, 11.168], [3.003, 5.303, 5.044], [2.064, 6.485, 7.208], [8.513, 8.045, 15.891], [5.865, 4.73, 13.034], [1.487, 4.178, 8.917], [4.714, 6.829, 11.924], [3.913, 1.186, 6.317], [8.44, 7.339, 10.935], [7.496, 3.877, 9.382], [5.585, 9.337, 11.99], [1.941, 6.077, 11.953], [9.46, 9.825, 6.098], [8.78, 4.61, 9.787], [7.665, 1.368, 7.93], [1.809, 9.397, 5.84], [8.208, 7.787, 9.404], [6.841, 5.403, 6.822], [6.835, 9.361, 7.849], [8.47, 8.77, 11.708], [0.693, 3.072, 9.776], [6.793, 7.977, 8.704], [0.389, 10.054, 5.314], [3.007, 0.001, 5.607], [3.772, 0.131, 14.298], [3.948, 2.685, 5.598], [3.079, 4.475, 8.886], [1.074, 7.456, 8.043], [0.328, 6.162, 5.277], [9.141, 1.09, 8.604], [9.542, 6.713, 6.155], [1.325, 7.304, 14.155], [3.537, 4.511, 7.371], [4.57, 9.221, 14.603], [7.874, 0.664, 12.492], [0.236, 3.672, 11.174], [3.166, 1.264, 7.762], [1.465, 8.93, 7.402], [2.031, 4.642, 14.366], [3.215, 8.272, 10.818], [2.218, 7.992, 5.078], [8.911, 8.967, 14.596], [8.969, 10.341, 11.641], [8.254, 5.712, 6.042], [1.714, 1.777, 9.962], [6.946, 0.243, 6.979], [1.306, 5.814, 13.508], [8.351, 8.809, 22.887], [1.347, 2.312, 21.318], [6.596, 4.716, 23.314], [6.6, 0.902, 21.799], [8.345, 2.314, 21.315], [3.098, 0.902, 21.802], [3.121, 5.101, 18.19], [6.551, 1.105, 19.547], [1.348, 7.56, 21.302], [-0.401, 9.954, 23.319], [4.73, 9.111, 17.436], [6.602, 9.958, 23.32], [8.349, 5.033, 21.499], [4.85, 8.811, 22.891], [4.848, 10.287, 21.51], [-0.399, 6.148, 21.782], [4.73, 3.904, 17.724], [-0.68, 3.552, 15.614], [3.096, 9.958, 23.324], [1.383, 1.26, 17.723], [8.354, 7.56, 21.299], [1.35, 3.565, 22.9], [4.848, 3.569, 22.895], [6.597, 2.272, 23.271], [1.305, 2.602, 19.242], [8.347, 3.566, 22.897], [8.35, 10.287, 21.503], [8.19, 6.198, 17.95], [3.096, 10.443, 17.853], [6.522, 5.032, 17.966], [3.1, 2.27, 23.275], [6.607, 3.66, 19.514], [4.892, 7.84, 19.193], [-0.401, 0.901, 21.797], [8.288, 2.472, 19.215], [-0.301, 6.472, 19.597], [-0.401, 7.512, 23.258], [8.487, 7.71, 19.196], [-0.401, 4.71, 23.315], [8.478, 1.952, 15.955], [1.687, 3.814, 17.43], [3.091, 8.978, 19.327], [4.849, 5.034, 21.494], [6.602, 7.518, 23.253], [4.844, 2.313, 21.315], [1.351, 5.03, 21.501], [1.384, 7.802, 19.144], [6.6, 6.151, 21.78], [6.44, 6.42, 19.67], [3.1, 4.714, 23.316], [4.754, 6.424, 17.704], [1.349, 8.809, 22.89], [-0.352, 1.158, 19.658], [6.406, 10.394, 17.668], [-0.405, 2.267, 23.272], [1.627, 6.464, 17.631], [-0.05, 10.33, 12.31], [8.312, 4.093, 12.372], [4.851, 7.563, 21.301], [-0.305, 0.792, 15.771], [3.135, 6.462, 19.701], [9.097, 8.673, 17.296], [8.401, 0.894, 17.802], [-0.473, 3.602, 19.071], [3.102, 7.517, 23.253], [4.819, 1.155, 17.66], [4.836, 2.506, 19.225], [1.349, 10.285, 21.506], [6.598, 7.136, 13.742], [3.117, 1.156, 19.599], [3.099, 6.149, 21.78], [-0.232, 10.416, 17.962], [1.396, 9.235, 17.336], [6.376, 2.562, 12.497], [6.726, 9.682, 13.896], [-0.201, 5.224, 13.188], [1.426, 2.665, 15.538], [9.143, 6.575, 15.593], [-0.303, 9.013, 19.442], [7.435, 2.812, 14.498], [4.915, 1.092, 13.677], [0.697, 9.408, 14.609], [5.033, 7.182, 15.589], [8.088, 4.884, 14.506], [2.925, 0.571, 15.64], [-0.319, 5.218, 17.416], [6.904, 8.306, 16.051], [7.866, 3.391, 17.352], [3.032, 3.713, 19.631], [6.759, 8.897, 19.026], [6.483, 5.369, 15.908], [2.498, -0.181, 13.292], [1.921, 10.167, 11.136]]}, "notes_on_the_results": {"known_limit": "Where our DFT code holds a lanthanide's 4f shell in the core, it uses pslibrary's PAW files with an added f projector. That projector was set by agreement with VASP, so a repeat in VASP isn't wholly independent. "}, "run_times": ["melt and quench of 2 cells with the learned potential PET-MAD, 64 runs (165 atoms): 2,588 to 6,067 s each on 4 vCPUs (AMD EPYC, Intel Xeon).", "r²SCAN relaxation in our DFT code, 128 runs (165 atoms): 529 to 2,604 s each on 16 vCPUs (AMD EPYC, Intel Xeon).", "HSE06 single point in our DFT code, 4 runs (165 atoms): 817 to 1,322 s each on 16 vCPUs (AMD EPYC, Intel Xeon)."]}